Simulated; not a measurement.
{"formula": "Hg2InSe", "space_group": "C2/m", "property": "electric field gradients and quadrupole couplings", "method": {"name": "r²SCAN+rVV10", "program": "dft", "known_error": "These runs use's own PAW data, which differ from the ground state's."}, "notes": ["The gradients are for atoms at rest. Vzz is the tensor's principal value of largest size. A coupling is the size of eQVzz/h, for the isotope's tabulated quadrupole moment Q (Stone, IAEA, INDC(NDS)-0833, 2021). A site's number counts its element's sites in the structure's order.", "Spin–orbit coupling is left out, which can move the gradients at and beside Hg and In. In our tests it moved some heavy elements' by next to nothing, and Bi's in Bi₂Se₃ by over half."], "caution": "Some of these results are doubtful; see the notes after them.", "values": {"sites": {"Hg1": {"Vzz_1e21_V_per_m2": -8.75, "asymmetry": 0.29, "Vzz_axis": "at 43° to its shortest bond (to Hg)", "isotope": "201Hg", "quadrupole_coupling_size_MHz": 81.8, "highest_NQR_line_MHz": 41.5}, "Hg2": {"Vzz_1e21_V_per_m2": -57.1, "asymmetry": 0.08, "Vzz_axis": "towards a neighbouring In", "isotope": "201Hg", "quadrupole_coupling_size_MHz": 534, "highest_NQR_line_MHz": 267}, "Hg3": {"Vzz_1e21_V_per_m2": -5.8, "asymmetry": 0.34, "Vzz_axis": "towards a neighbouring Se", "isotope": "201Hg", "quadrupole_coupling_size_MHz": 54.3, "highest_NQR_line_MHz": 27.6}, "In": {"Vzz_1e21_V_per_m2": -14.9, "asymmetry": 0.51, "isotope": "115In", "quadrupole_coupling_size_MHz": 278, "highest_NQR_line_MHz": 45.3}, "Se": {"Vzz_1e21_V_per_m2": -3.67, "asymmetry": 0.25}}}, "structure": {"cell": {"a": 16.081, "b": 3.982, "c": 7.444, "beta": 107.2}, "sites": [["Hg", "2a", 0, 0, 0], ["Hg", "2c", 0, 0, 0.5], ["Hg", "4i", 0.3925, 0, 0.19], ["In", "4i", 0.1504, 0, 0.4045], ["Se", "4i", 0.2827, 0, 0.7455]], "relaxed_in": "r²SCAN+rVV10", "starting_structure": "a calculated one from the Alexandria database"}, "ground_state": {"method": "r²SCAN+rVV10", "program": "dft", "energy_above_hull_meV_per_atom": 67, "magnetic_order": "none"}, "notes_on_the_results": {"notes": ["At In and Se, a coarser mesh of k-points may change the gradient by up to a quarter, or by 0.04 × 10²¹ V/m² where it is small.", "We haven't compared a gradient at Hg1, Hg2 and Hg3 with measurement, so the known error doesn't cover it.", "The remaining notes are on the crystal's structure and ground state.", "The ground state's bands, in r²SCAN+rVV10, touch or overlap only slightly, and that functional can close a real gap."]}, "run_times": {"this_property": ["r²SCAN+rVV10 single point with electric field gradients (8 atoms, 1,800 k-points): 24 s on 16 vCPUs (Intel Xeon).", "r²SCAN+rVV10 single point with electric field gradients on a coarser k-mesh as a check (8 atoms, 972 k-points): 2.3 min on 4 vCPUs (Intel Xeon).", "Together these used 16 vCPU-minutes."]}}